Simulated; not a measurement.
{"formula": "Ti2AlC", "space_group": "P6_3/mmc", "property": "the optical frequencies, with the atoms that move in each", "method": {"name": "lattice dynamics at Γ, starting from the crystal as relaxed in vdW-DF3-opt2", "program": "VASP 6.6.1", "run_in": "vdW-DF3-opt2", "as_run": ["VASP calculated the vibrations at Γ from displacements in vdW-DF3-opt2, for the relaxed crystal."], "in_general": "The harmonic frequencies at the zone centre of the primitive cell are calculated in the ground state's own method and magnetic order, for a metal or an insulator. They leave out the longitudinal shift, anharmonicity and the rest of the zone, so they can't show that a crystal is stable. Against 15 or more crystals' measurements, r²SCAN's and HSE06's highest frequency was typically 2 or 3% off, more if soft. Our DFT code gives the force constants, or VASP the forces on displaced atoms, from which our own scripts take them. The scripts impose the crystal's symmetry and the acoustic sum rule, and find the modes."}, "notes": ["VASP calculated the vibrations at Γ from displacements in vdW-DF3-opt2, for the relaxed crystal."], "values": {"lowest_optical_vibration_at_Γ_in_cm⁻¹": 97, "highest_vibration_at_Γ_without_the_longitudinal_shift_in_cm⁻¹": 652}, "structure": {"cell": {"a": 3.052, "c": 13.645}, "sites": [["Ti", "4f", "1/3", "2/3", 0.5837], ["Al", "2c", "1/3", "2/3", 0.25], ["C", "2a", 0, 0, 0]], "relaxed_in": "vdW-DF3-opt2", "starting_structure": "a calculated one from the Materials Project"}, "notes_on_the_results": {"notes": ["Optical vibrations at Γ in cm⁻¹, each with the element that has the largest share of its kinetic energy: 97 (×2, 89% Ti), 149 (×2, 95% Al), 149 (90% Ti), 177 (×2, 80% Al), 254 (79% Al), 270 (×2, 95% Ti), 271 (×2, 100% Ti), 318 (80% Al), 362 (100% Ti), 397 (79% Ti), 598 (90% C), 605 (90% C), 652 (×2, 89% C), 652 (×2, 89% C).", "Each element's frequency in cm⁻¹, if one of its atoms moved in every primitive cell, all in step, with the other atoms held, as a root mean square over sites and directions: Ti 271, Al 210 and C 602. That leaves out the forces between an atom and its own copies, the nearest 3.1 Å away, so an atom that moved alone could be far faster. The root mean square of all the frequencies at Γ, with the three acoustic ones as zero, is 372 cm⁻¹."]}, "run_times": {"this_calculation": ["VASP, vdW-DF3-opt2 forces in one displaced cell for Γ phonons, 5 runs (8 atoms, 1,024 k-points): 2.9 to 11 min each on 16 vCPUs, summing to 35 min."]}}